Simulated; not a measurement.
{"formula": "Na3Cr3TiSe8", "space_group": "R-3m", "property": "relaxed structure and formation energy", "method": {"name": "r²SCAN", "program": "dft", "known_error": "On compounds other than oxides and halides in our tests, it missed measured formation enthalpies by 0.06 eV per atom and volumes by 1.6% on average. Its competing phases and elements may have used any of our builds. Put on one zero, their energies agreed within 0.13 meV per atom in nine of ten, but about one magnetic run in fifty ended in another state."}, "notes": ["A learned potential took the relaxation's first steps, and DFT finished it. No distortion of lower symmetry was looked for, except any that an order of spins or orbitals brings, so the crystal may be unstable against one.", "The hull is built from a list of measured and predicted phases of these elements, in the same method. Most of those were relaxed by a learned potential and then loosely by DFT, which in a few left the potential's cell as it was.", "In our tests the cohesive energies of 22 transition metals missed by 0.4 eV per atom on average, and a compound carries its elements' errors in proportion.", "A label such as Se1 counts that element's sites, in the structure's order.", "Our list of phases has no other structure of this formula, so none was compared.", "r²SCAN can choose the wrong magnetic order, or give one to a crystal that really has none."], "caution": "Some of these results are doubtful; see the notes after them.", "structure": {"cell": {"a": 7.405, "c": 20.745}, "sites": [["Na", "9d", 0.5, 0, 0.5], ["Cr", "9e", 0.5, 0, 0], ["Ti", "3a", 0, 0, 0], ["Se", "6c", 0, 0, 0.2664], ["Se", "18h", 0.165, 0.835, 0.5982]], "relaxed_in": "r²SCAN", "before_relaxation": {"source": "a calculated one from the Alexandria database", "space_group": "R-3m", "cell": {"a": 7.415, "c": 21.069}, "sites": [["Na", "9d", 0.5, 0, 0.5], ["Cr", "9e", 0.5, 0, 0], ["Ti", "3a", 0, 0, 0], ["Se", "6c", 0, 0, 0.2675], ["Se", "18h", 0.1645, 0.8355, 0.5989]]}}, "values": {"formation_energy_eV_per_atom": -1.134, "energy_above_hull_meV_per_atom": 10, "cohesive_energy_eV_per_atom": 3.71, "band_gap_eV": 0.6, "gap_is_direct": false, "least_direct_gap_eV": 0.66, "density_g_per_cm3": 4.57, "volume_Å3_per_atom": 21.89, "magnetic_order": "ferromagnetic", "kind_of_order_is_decided_in_this_method": false, "net_moment_μB_per_formula_unit": 9.0, "dimensions_of_bonding": 3, "is_polar": false, "nearest_neighbours_Å": {"Cr–Se": 2.55, "Ti–Se": 2.58, "Na–Se": 2.96}, "neighbours": {"Na": "6 Se (4 at 2.96 and 2 at 2.97 Å) [NaSe₆ octahedron, angles 77 to 103°]", "Cr": "6 Se (2 at 2.55 and 4 at 2.56 Å) [CrSe₆ octahedron]", "Ti": "6 Se at 2.58 Å [TiSe₆ octahedron]", "Se1": "3 Cr at 2.55 Å and 3 Na at 2.97 Å", "Se2": "2 Cr at 2.56 Å, 1 Ti at 2.58 Å and 2 Na at 2.96 Å"}, "shortest_distances_of_other_pairs_Å": {"Na–Na": 3.7, "Cr–Cr": 3.7, "Cr–Ti": 3.7}, "lowest_mixture_of_other_formulas": [{"formula": "NaCrSe2", "space_group": "R-3m", "share_of_atoms": 0.8, "formation_energy_eV_per_atom": -1.105, "structure_is_from": "the Materials Project"}, {"formula": "TiSe2", "space_group": "P-3m1", "share_of_atoms": 0.2, "formation_energy_eV_per_atom": -1.298}], "energy_above_that_mixture_meV_per_atom": 10}, "notes_on_the_results": {"notes": ["Another state ties with parallel spins, which are shown by convention.", "Through its 6 Se, Na shares edges with 4 Na, 4 Cr and 2 Ti, and corners with 6 Cr. Through its 6 Se, Cr shares edges with 4 Na, 4 Cr and 2 Ti, and corners with 6 Na. Through its 6 Se, Ti shares edges with 6 Na and 6 Cr.", "The formation energy is relative to bcc Na, antiferromagnetic bcc Cr, ω-Ti (lower in r²SCAN than its usual form) and trigonal Se.", "The magnetic order is undecided, since the lowest states are too close to rank with confidence.", "The band gap is indirect, from Γ to the zone-boundary point k = (0, 0.5, 1). Both edges of the gap belong to the majority spin. The least direct gap within one spin lies at Γ. Here k is in the reciprocal axes of the conventional cell.", "Without a U, the gap in r²SCAN of a compound with moments on an open d shell can be several times too narrow."]}, "run_times": {"relaxation_and_ground_state": ["The learned potential PET-OMat, first guess at the structure, which DFT may not use (15 atoms): 11 s on 4 vCPUs (AMD EPYC).", "r²SCAN single point, 5 runs (15 atoms): from 18 s (50 k-points, light settings) to 34 s (50 k-points, spin-polarised, light settings) on 4 vCPUs (Intel Xeon), summing to 2.0 min.", "r²SCAN single point, 9 runs (spin-polarised): from 8 s (30 atoms, 25 k-points, light settings) to 52 s (60 atoms, 16 k-points, light settings) on 16 vCPUs, summing to 3.8 min.", "r²SCAN relaxation (15 atoms, 4×4×4 k-mesh, spin-polarised, 5 steps): 13 s on 16 vCPUs (Intel Xeon).", "r²SCAN single point with band energies, 2 runs (15 atoms, 128 k-points, spin-polarised): 15 s (bands at 20 k-points) and 26 s (bands at 60 k-points) on 16 vCPUs (Intel Xeon).", "Together these used 85 vCPU-minutes."]}}